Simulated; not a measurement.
{"formula": "YBi(PO4)2", "space_group": "I-4m2", "property": "refractive index and optical absorption", "method": {"name": "r²SCAN with spin–orbit coupling, by independent particles, with the shift that would give HSE06's gap without the coupling, and without excitons, local fields or phonons", "program": "dft", "known_error": "In our tests it missed 15 measured gaps of compounds of Tl, Pb or Bi by 0.4 eV on average, mostly too low, and eight refractive indices were 4% too high."}, "notes": ["Each transition is smeared by 0.1 eV, which limits how well an onset is placed.", "The remaining notes are on the crystal's structure and ground state.", "With spin–orbit coupling a gap in r²SCAN is usually too narrow, so it needn't be nearer the real one than the gap without."], "structure": {"cell": {"a": 7.015, "c": 6.11}, "sites": [["Y", "2a", 0, 0, 0], ["Bi", "2c", 0, 0.5, 0.25], ["P", "2b", 0, 0, 0.5], ["P", "2d", 0, 0.5, 0.75], ["O", "8i", 0.1696, 0, 0.6606], ["O", "8i", 0.3247, 0, 0.0966]], "relaxed_in": "r²SCAN", "starting_structure": "a calculated one, made by putting other elements into a structure from the Materials Project or the Crystallography Open Database and relaxing it with the learned potential PET-OMat"}, "values": {"refractive_index_at_long_wavelengths": 1.88, "electronic_permittivity": 3.52, "refractive_index_at_589_nm": 1.91, "refractive_index_at_589_nm_by_polarisation": {"across c": 1.88, "along c": 1.97}, "birefringence_at_long_wavelengths": 0.085, "birefringence_at_589_nm": 0.087, "abbe_number": 37, "onset_of_direct_absorption_at_1_per_μm_eV": 5.05, "onset_above_band_gap_eV": 0.07, "onset_of_direct_absorption_at_10_per_μm_eV": 5.16, "direct_absorption_at_589_nm_per_μm": 0, "efficiency_of_an_ideal_solar_cell_0.5_μm_thick_by_direct_absorption_percent": 0.0}, "ground_state": {"method": "r²SCAN", "program": "dft", "energy_above_hull_meV_per_atom": 22, "magnetic_order": "none"}, "notes_on_the_results": {"notes": ["Every transition is moved up by 0.80 eV, which without the coupling would make the least direct gap 6.24 eV, as in HSE06. The coupling narrows r²SCAN's least direct gap by 1.19 eV, to 4.25 eV, which the shift makes 5.05 eV. It narrows r²SCAN's band gap by 1.26 eV, and the same change turns the 6.24 eV in HSE06 into 4.99 eV.", "The polarisations' onsets lie close together: their spread, from where one reaches 1 per μm to where all do, is 0.01 eV.", "Up to 12 eV, the mean ε₂, smoothed, has peaks of 2.3 at 5.8 eV and 5.7 at 9.4 eV.", "Without the coupling, by the same functional and shift, absorption would reach 1 per μm at 6.24 eV, which is at its band gap of 6.24 eV; the spread between polarisations would be 0.37 eV; the index at 589 nm would be 1.88; the Abbe number would be 46.4; a film's efficiency would be 0.0%.", "The remaining notes are on the crystal's structure and ground state.", "Without spin–orbit coupling, a wide gap in r²SCAN of an oxide of Bi is typically within about 10% of the measured edge of absorption."]}, "run_times": {"this_property": ["r²SCAN single point (12 atoms, 4×4×4 k-mesh): 8 s on 4 vCPUs (AMD EPYC).", "HSE06 single point with band energies (12 atoms, 32 k-points, bands at 2 k-points): 18 s on 16 vCPUs (AMD EPYC).", "r²SCAN+SOC single point with band energies (12 atoms, 4×4×4 k-mesh, with a search for the band edges over many further k-points): 9 s on 16 vCPUs (AMD EPYC).", "r²SCAN+SOC single point with independent-particle optics (12 atoms, 5×5×5 k-mesh, 25×25×25 k-mesh for the optics, 78 empty bands): 18 min on 32 vCPUs (AMD EPYC).", "r²SCAN single point with independent-particle optics (12 atoms, 5×5×5 k-mesh, 25×25×25 k-mesh for the optics, 39 empty bands): 4.3 min on 16 vCPUs (AMD EPYC).", "r²SCAN single point with independent-particle optics (12 atoms, 5×5×5 k-mesh, 39 empty bands): 91 s on 4 vCPUs (AMD EPYC).", "Together these used 11 vCPU-hours."]}}